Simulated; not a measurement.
{"material": "amorphous Si₁O₁.₂₂N₀.₅₂ on 4H-SiC", "family": "amorphous insulators on GaN and silicon carbide", "design": {"channel": "4H-SiC", "host": "Si", "guest": "Si", "share": 0.4, "nitrogen": 0.3}, "what": "one periodic stack of amorphous Si₁O₁.₂₂N₀.₅₂ and 4H-SiC(0001), with two interfaces", "formula": "C120H24N24O58Si161", "method": "Quenched from the melt with the learned potential PET-MAD, and partly relaxed in r²SCAN with the channel's inner planes held. The barriers use this stack's line-up, HSE06 edges for the channel, and dielectric-dependent PBE0 edges for the vibrating glass. The channel is two mirrored halves, whose backs are capped with hydrogen and face each other across a gap.", "check_against_measurements": {"summary": "Barriers for holes were compared with 18 photoemission values from three groups, mostly of simple oxides on GaN. A change of insulator within one group's values was 0.63 eV off, against 1.03 eV for predicting no change, but among the metal oxides alone it was hardly better than predicting no change. Barriers for electrons failed the same check (1.6 eV off, no better than no change), and oxynitrides, the interface's own dipole and the other properties are unchecked.", "properties": {"barrier for holes": {"bar": "missed, with an error in a change of 0.63 eV, where 0.5 was allowed and predicting no change gives 1.03", "least_change_taken_as_resolved": "0.65 eV"}}, "failed": {"barrier for electrons": "an error in a change of 1.63 eV, against a bar of 0.50 and 1.60 for predicting no change"}}, "known_limit": "Against 12 measured cases on GaN and SiC, ten of this method's conduction edges were within about 0.8 eV, as often high as low. MgO's was about 3 eV too low, and that of an oxide of Al and Ti 1.5 eV too high. So a change in the barrier for electrons between insulators was no better than predicting none.", "caveats": ["By our own rule, a cell is partly crystallised if its cations' strongest Bragg peak is over half a perfect crystal's. Glassy ones have 0.15 to 0.4 of it, and some lie between.", "The hybrid's gaps of these glasses can miss those of real films by about 2 eV either way. Silica's is 9.9 eV against a measured 8.9 (Afanas'ev and Stesmans, 2000), and MgO's barriers on GaN are 2.3 eV for holes and 0.1 for electrons, against a measured 1.2 and 2.8 (Supardan and colleagues, 2019)."], "against_photoemission": "This very pair wasn't compared. In the check's SiO₂ on 4H-SiC, the insulator's conduction edge over the channel's valence edge is 0.13 eV above one group's measured value, and the barrier for holes is 0.88 eV above one group's measured value. Nitrogen moves the valence edge, and this design may miss by another amount.", "quench_ps": 13.8, "partly_crystallised": false, "strongest_bragg_peak_of_the_cations": 0.279, "barriers_ev": {"electrons": 2.08, "holes": 1.359}, "r2scan_gap_at_one_k_point_ev": 1.332, "largest_force_left_ev_angstrom": 0.049, "structure_from_learned_potential": {"lattice_angstrom": [[9.228, 5.328, 0.0], [-9.228, 5.328, 0.0], [0.0, 0.0, 45.504]], "sites_fractional": [["Si", 0.0014, 0.4951, 0.6054], ["Si", 0.1641, 0.8429, 0.6037], ["Si", 0.0047, 0.0099, 0.5996], ["Si", 0.1721, 0.3407, 0.604], ["Si", 0.3359, 0.6882, 0.6052], ["Si", 0.3362, 0.1773, 0.6025], ["Si", 0.5097, 0.5082, 0.6033], ["Si", 0.6685, 0.8409, 0.6001], ["Si", 0.5077, 0.0133, 0.6014], ["Si", 0.6691, 0.3397, 0.6006], ["Si", 0.8396, 0.6789, 0.6018], ["Si", 0.8327, 0.1713, 0.5995], ["C", 0.1633, 0.6708, 0.5909], ["C", 0.3354, 0.0068, 0.59], ["C", 0.1719, 0.1769, 0.5878], ["C", 0.339, 0.5131, 0.5919], ["C", 0.5022, 0.8432, 0.5885], ["C", 0.5024, 0.3399, 0.5882], ["C", 0.6705, 0.6735, 0.5874], ["C", 0.8353, 0.006, 0.5874], ["C", 0.6692, 0.1747, 0.5858], ["C", 0.8393, 0.5073, 0.5904], ["C", 0.0038, 0.8416, 0.5871], ["C", 0.0045, 0.3365, 0.5885], ["Si", 0.1655, 0.6667, 0.5481], ["Si", 0.3333, 0.0011, 0.5474], ["Si", 0.1679, 0.1689, 0.5466], ["Si", 0.3344, 0.503, 0.5483], ["Si", 0.4996, 0.8343, 0.5469], ["Si", 0.5001, 0.3344, 0.5468], ["Si", 0.667, 0.6672, 0.5465], ["Si", 0.8335, 0.0007, 0.5461], ["Si", 0.6666, 0.1676, 0.5457], ["Si", 0.8352, 0.5015, 0.5476], ["Si", 0.0008, 0.8341, 0.5463], ["Si", 0.0013, 0.3343, 0.547], ["C", 0.1667, 0.5, 0.5332], ["C", 0.3333, 0.8333, 0.5332], ["C", 0.1667, 1.0, 0.5332], ["C", 0.3333, 0.3333, 0.5332], ["C", 0.5, 0.6667, 0.5332], ["C", 0.5, 0.1667, 0.5332], ["C", 0.6667, 0.5, 0.5332], ["C", 0.8333, 0.8333, 0.5332], ["C", 0.6667, 1.0, 0.5332], ["C", 0.8333, 0.3333, 0.5332], ["C", 0.0, 0.6667, 0.5332], ["C", 0.0, 0.1667, 0.5332], ["Si", 0.1667, 0.5, 0.4916], ["Si", 0.3333, 0.8333, 0.4916], ["Si", 0.1667, 1.0, 0.4916], ["Si", 0.3333, 0.3333, 0.4916], ["Si", 0.5, 0.6667, 0.4916], ["Si", 0.5, 0.1667, 0.4916], ["Si", 0.6667, 0.5, 0.4916], ["Si", 0.8333, 0.8333, 0.4916], ["Si", 0.6667, 1.0, 0.4916], ["Si", 0.8333, 0.3333, 0.4916], ["Si", 0.0, 0.6667, 0.4916], ["Si", 0.0, 0.1667, 0.4916], ["C", 0.1667, 0.6667, 0.4777], ["C", 0.3333, 0.0, 0.4777], ["C", 0.1667, 0.1667, 0.4777], ["C", 0.3333, 0.5, 0.4777], ["C", 0.5, 0.8333, 0.4777], ["C", 0.5, 0.3333, 0.4777], ["C", 0.6667, 0.6667, 0.4777], ["C", 0.8333, 0.0, 0.4777], ["C", 0.6667, 0.1667, 0.4777], ["C", 0.8333, 0.5, 0.4777], ["C", 0.0, 0.8333, 0.4777], ["C", 0.0, 0.3333, 0.4777], ["Si", 0.1667, 0.6667, 0.4362], ["Si", 0.3333, 0.0, 0.4362], ["Si", 0.1667, 0.1667, 0.4362], ["Si", 0.3333, 0.5, 0.4362], ["Si", 0.5, 0.8333, 0.4362], ["Si", 0.5, 0.3333, 0.4362], ["Si", 0.6667, 0.6667, 0.4362], ["Si", 0.8333, 0.0, 0.4362], ["Si", 0.6667, 0.1667, 0.4362], ["Si", 0.8333, 0.5, 0.4362], ["Si", 0.0, 0.8333, 0.4362], ["Si", 0.0, 0.3333, 0.4362], ["C", 1.0, 0.5, 0.4225], ["C", 0.1667, 0.8333, 0.4225], ["C", 0.0, 0.0, 0.4225], ["C", 0.1667, 0.3333, 0.4225], ["C", 0.3333, 0.6667, 0.4225], ["C", 0.3333, 0.1667, 0.4225], ["C", 0.5, 0.5, 0.4225], ["C", 0.6667, 0.8333, 0.4225], ["C", 0.5, 1.0, 0.4225], ["C", 0.6667, 0.3333, 0.4225], ["C", 0.8333, 0.6667, 0.4225], ["C", 0.8333, 0.1667, 0.4225], ["Si", 1.0, 0.5, 0.3809], ["Si", 0.1667, 0.8333, 0.3809], ["Si", 0.0, 0.0, 0.3809], ["Si", 0.1667, 0.3333, 0.3809], ["Si", 0.3333, 0.6667, 0.3809], ["Si", 0.3333, 0.1667, 0.3809], ["Si", 0.5, 0.5, 0.3809], ["Si", 0.6667, 0.8333, 0.3809], ["Si", 0.5, 1.0, 0.3809], ["Si", 0.6667, 0.3333, 0.3809], ["Si", 0.8333, 0.6667, 0.3809], ["Si", 0.8333, 0.1667, 0.3809], ["C", 0.1667, 0.6667, 0.367], ["C", 0.3333, 0.0, 0.367], ["C", 0.1667, 0.1667, 0.367], ["C", 0.3333, 0.5, 0.367], ["C", 0.5, 0.8333, 0.367], ["C", 0.5, 0.3333, 0.367], ["C", 0.6667, 0.6667, 0.367], ["C", 0.8333, 0.0, 0.367], ["C", 0.6667, 0.1667, 0.367], ["C", 0.8333, 0.5, 0.367], ["C", 0.0, 0.8333, 0.367], ["C", 0.0, 0.3333, 0.367], ["H", 0.1667, 0.6667, 0.3435], ["H", 0.3333, 0.0, 0.3435], ["H", 0.1667, 0.1667, 0.3435], ["H", 0.3333, 0.5, 0.3435], ["H", 0.5, 0.8333, 0.3435], ["H", 0.5, 0.3333, 0.3435], ["H", 0.6667, 0.6667, 0.3435], ["H", 0.8333, 0.0, 0.3435], ["H", 0.6667, 0.1667, 0.3435], ["H", 0.8333, 0.5, 0.3435], ["H", 0.0, 0.8333, 0.3435], ["H", 0.0, 0.3333, 0.3435], ["Si", 0.9979, 0.4996, 0.0017], ["Si", 0.165, 0.8316, 0.0016], ["Si", 0.9991, 0.0008, 0.9999], ["Si", 0.1593, 0.3369, 0.9977], ["Si", 0.3297, 0.6725, 0.9989], ["Si", 0.3266, 0.1598, 0.9971], ["Si", 0.483, 0.4869, 0.9972], ["Si", 0.6641, 0.8314, 0.0025], ["Si", 0.5024, 0.0019, 0.0008], ["Si", 0.661, 0.3268, 0.9951], ["Si", 0.8313, 0.6663, 0.0073], ["Si", 0.8352, 0.1688, 0.0011], ["C", 0.1631, 0.6653, 0.0143], ["C", 0.3335, 0.9979, 0.0142], ["C", 0.1636, 0.1702, 0.0128], ["C", 0.3284, 0.5019, 0.0125], ["C", 0.4984, 0.8332, 0.015], ["C", 0.4972, 0.3292, 0.011], ["C", 0.6593, 0.6591, 0.0122], ["C", 0.8319, 0.9989, 0.0137], ["C", 0.6673, 0.1698, 0.0133], ["C", 0.8268, 0.4962, 0.0124], ["C", 0.9973, 0.8333, 0.0154], ["C", 0.9984, 0.3346, 0.0153], ["Si", 0.1671, 0.6665, 0.0556], ["Si", 0.3339, 0.0001, 0.0552], ["Si", 0.1666, 0.1683, 0.0544], ["Si", 0.332, 0.4997, 0.0545], ["Si", 0.499, 0.8334, 0.0558], ["Si", 0.4992, 0.3318, 0.0538], ["Si", 0.6642, 0.6645, 0.0557], ["Si", 0.8337, 0.0008, 0.0555], ["Si", 0.6663, 0.1678, 0.055], ["Si", 0.8314, 0.498, 0.0556], ["Si", 0.0002, 0.8341, 0.0566], ["Si", 0.0009, 0.3334, 0.0558], ["C", 0.1667, 0.5, 0.069], ["C", 0.3333, 0.8333, 0.069], ["C", 0.1667, 1.0, 0.069], ["C", 0.3333, 0.3333, 0.069], ["C", 0.5, 0.6667, 0.069], ["C", 0.5, 0.1667, 0.069], ["C", 0.6667, 0.5, 0.069], ["C", 0.8333, 0.8333, 0.069], ["C", 0.6667, 1.0, 0.069], ["C", 0.8333, 0.3333, 0.069], ["C", 0.0, 0.6667, 0.069], ["C", 0.0, 0.1667, 0.069], ["Si", 0.1667, 0.5, 0.1107], ["Si", 0.3333, 0.8333, 0.1107], ["Si", 0.1667, 1.0, 0.1107], ["Si", 0.3333, 0.3333, 0.1107], ["Si", 0.5, 0.6667, 0.1107], ["Si", 0.5, 0.1667, 0.1107], ["Si", 0.6667, 0.5, 0.1107], ["Si", 0.8333, 0.8333, 0.1107], ["Si", 0.6667, 1.0, 0.1107], ["Si", 0.8333, 0.3333, 0.1107], ["Si", 0.0, 0.6667, 0.1107], ["Si", 0.0, 0.1667, 0.1107], ["C", 0.1667, 0.6667, 0.1245], ["C", 0.3333, 0.0, 0.1245], ["C", 0.1667, 0.1667, 0.1245], ["C", 0.3333, 0.5, 0.1245], ["C", 0.5, 0.8333, 0.1245], ["C", 0.5, 0.3333, 0.1245], ["C", 0.6667, 0.6667, 0.1245], ["C", 0.8333, 0.0, 0.1245], ["C", 0.6667, 0.1667, 0.1245], ["C", 0.8333, 0.5, 0.1245], ["C", 0.0, 0.8333, 0.1245], ["C", 0.0, 0.3333, 0.1245], ["Si", 0.1667, 0.6667, 0.166], ["Si", 0.3333, 0.0, 0.166], ["Si", 0.1667, 0.1667, 0.166], ["Si", 0.3333, 0.5, 0.166], ["Si", 0.5, 0.8333, 0.166], ["Si", 0.5, 0.3333, 0.166], ["Si", 0.6667, 0.6667, 0.166], ["Si", 0.8333, 0.0, 0.166], ["Si", 0.6667, 0.1667, 0.166], ["Si", 0.8333, 0.5, 0.166], ["Si", 0.0, 0.8333, 0.166], ["Si", 0.0, 0.3333, 0.166], ["C", 1.0, 0.5, 0.1797], ["C", 0.1667, 0.8333, 0.1797], ["C", 0.0, 0.0, 0.1797], ["C", 0.1667, 0.3333, 0.1797], ["C", 0.3333, 0.6667, 0.1797], ["C", 0.3333, 0.1667, 0.1797], ["C", 0.5, 0.5, 0.1797], ["C", 0.6667, 0.8333, 0.1797], ["C", 0.5, 1.0, 0.1797], ["C", 0.6667, 0.3333, 0.1797], ["C", 0.8333, 0.6667, 0.1797], ["C", 0.8333, 0.1667, 0.1797], ["Si", 1.0, 0.5, 0.2213], ["Si", 0.1667, 0.8333, 0.2213], ["Si", 0.0, 0.0, 0.2213], ["Si", 0.1667, 0.3333, 0.2213], ["Si", 0.3333, 0.6667, 0.2213], ["Si", 0.3333, 0.1667, 0.2213], ["Si", 0.5, 0.5, 0.2213], ["Si", 0.6667, 0.8333, 0.2213], ["Si", 0.5, 1.0, 0.2213], ["Si", 0.6667, 0.3333, 0.2213], ["Si", 0.8333, 0.6667, 0.2213], ["Si", 0.8333, 0.1667, 0.2213], ["C", 0.1667, 0.6667, 0.2352], ["C", 0.3333, 0.0, 0.2352], ["C", 0.1667, 0.1667, 0.2352], ["C", 0.3333, 0.5, 0.2352], ["C", 0.5, 0.8333, 0.2352], ["C", 0.5, 0.3333, 0.2352], ["C", 0.6667, 0.6667, 0.2352], ["C", 0.8333, 0.0, 0.2352], ["C", 0.6667, 0.1667, 0.2352], ["C", 0.8333, 0.5, 0.2352], ["C", 0.0, 0.8333, 0.2352], ["C", 0.0, 0.3333, 0.2352], ["H", 0.1667, 0.6667, 0.2587], ["H", 0.3333, 0.0, 0.2587], ["H", 0.1667, 0.1667, 0.2587], ["H", 0.3333, 0.5, 0.2587], ["H", 0.5, 0.8333, 0.2587], ["H", 0.5, 0.3333, 0.2587], ["H", 0.6667, 0.6667, 0.2587], ["H", 0.8333, 0.0, 0.2587], ["H", 0.6667, 0.1667, 0.2587], ["H", 0.8333, 0.5, 0.2587], ["H", 0.0, 0.8333, 0.2587], ["H", 0.0, 0.3333, 0.2587], ["O", 0.7352, 0.624, 0.8601], ["O", 0.7156, 0.2203, 0.6844], ["O", 0.7996, 0.1541, 0.7565], ["Si", 0.2865, 0.0068, 0.7723], ["Si", 0.7716, 0.7437, 0.8345], ["Si", 0.2037, 0.3533, 0.829], ["N", 0.7928, 0.3956, 0.7385], ["N", 0.4834, 0.6497, 0.7644], ["Si", 0.3164, 0.524, 0.7515], ["O", 0.0037, 0.4537, 0.6412], ["N", 0.1124, 0.4443, 0.8296], ["O", 0.6382, 0.232, 0.7845], ["Si", 0.5195, 0.7715, 0.7361], ["Si", 0.5014, 0.1557, 0.8047], ["N", 0.1163, 0.9374, 0.7818], ["N", 0.1157, 0.5875, 0.908], ["O", 0.5291, 0.171, 0.723], ["Si", 0.9007, 0.5835, 0.7416], ["O", 0.6573, 0.6474, 0.8085], ["N", 0.3052, 0.1291, 0.9616], ["O", 0.6533, 0.6476, 0.9122], ["O", 0.2689, 0.2904, 0.915], ["O", 0.6714, 0.3221, 0.6363], ["N", 0.3459, 0.7184, 0.962], ["Si", 0.679, 0.1851, 0.6501], ["O", 0.1701, 0.1399, 0.6853], ["O", 0.1272, 0.811, 0.8696], ["Si", 0.4295, 0.9989, 0.7183], ["Si", 0.0198, 0.0041, 0.8006], ["Si", 0.7856, 0.7753, 0.7089], ["O", 0.8104, 0.17, 0.6351], ["O", 0.0139, 0.0102, 0.6352], ["O", 0.3786, 0.1941, 0.7831], ["Si", 0.1552, 0.9803, 0.9521], ["N", 0.1457, 0.3623, 0.9588], ["O", 0.8622, 0.1903, 0.9659], ["Si", 0.0466, 0.3527, 0.6633], ["Si", 0.9945, 0.8685, 0.6537], ["Si", 0.6353, 0.1516, 0.8617], ["N", 0.5979, 0.1431, 0.9011], ["O", 0.6657, 0.3155, 0.9586], ["N", 0.8467, 0.7172, 0.6393], ["Si", 0.2268, 0.2055, 0.8842], ["Si", 0.1515, 0.9579, 0.8848], ["Si", 0.5646, 0.828, 0.8474], ["N", 0.3639, 0.5769, 0.9195], ["N", 0.8011, 0.2345, 0.8503], ["N", 0.3384, 0.6318, 0.7214], ["O", 0.4754, 0.7447, 0.8179], ["O", 0.2907, 0.9667, 0.7387], ["N", 0.9447, 0.836, 0.8211], ["N", 0.9267, 0.8996, 0.6865], ["O", 0.0638, 0.6133, 0.7341], ["Si", 0.2656, 0.2645, 0.6617], ["Si", 0.305, 0.4173, 0.9388], ["O", 0.8819, 0.9884, 0.7819], ["O", 0.1229, 0.9283, 0.919], ["Si", 0.0189, 0.7634, 0.7967], ["N", 0.5551, 0.5289, 0.6399], ["N", 0.5423, 0.9601, 0.8622], ["O", 0.1847, 0.5132, 0.7712], ["O", 0.0685, 0.0546, 0.8779], ["Si", 0.1699, 0.6006, 0.7095], ["Si", 0.0346, 0.6435, 0.8849], ["O", 0.9562, 0.1889, 0.6783], ["Si", 0.2693, 0.8233, 0.6619], ["Si", 0.7969, 0.2979, 0.7698], ["Si", 0.6752, 0.3055, 0.7098], ["Si", 0.684, 0.7031, 0.65], ["O", 0.338, 0.2032, 0.6383], ["O", 0.3522, 0.8482, 0.9127], ["O", 0.9532, 0.534, 0.8564], ["O", 0.1651, 0.7052, 0.685], ["O", 0.0064, 0.9802, 0.9647], ["O", 0.5375, 0.0013, 0.9649], ["Si", 0.5084, 0.9594, 0.899], ["Si", 0.9263, 0.3889, 0.8377], ["O", 0.2468, 0.3272, 0.861], ["O", 0.1441, 0.8313, 0.9667], ["O", 0.3845, 0.9515, 0.6844], ["O", 0.5034, 0.9151, 0.7339], ["O", 0.3963, 0.9878, 0.7945], ["O", 0.5284, 0.1875, 0.8387], ["Si", 0.0036, 0.0831, 0.6945], ["N", 0.1739, 0.335, 0.6425], ["N", 0.7147, 0.8615, 0.7313], ["O", 0.9854, 0.4868, 0.9663], ["O", 0.648, 0.8212, 0.9668], ["O", 0.8652, 0.3251, 0.9216], ["O", 0.1222, 0.6923, 0.8031], ["O", 0.5806, 0.8614, 0.9182], ["O", 0.4415, 0.4585, 0.962], ["Si", 0.0935, 0.5257, 0.798], ["O", 0.5329, 0.0417, 0.6373], ["O", 0.6747, 0.4146, 0.9038], ["O", 0.6391, 0.4137, 0.6917], ["N", 0.9115, 0.4061, 0.7966], ["O", 0.098, 0.4427, 0.694], ["O", 0.6656, 0.8336, 0.6363], ["Si", 0.4986, 0.6221, 0.8008], ["O", 0.31, 0.11, 0.8798], ["Si", 0.5266, 0.681, 0.905], ["Si", 0.551, 0.4846, 0.6772], ["Si", 0.6983, 0.2975, 0.923], ["O", 0.3827, 0.3835, 0.6844], ["O", 0.7333, 0.8696, 0.8433], ["Si", 0.973, 0.346, 0.9491], ["Si", 0.295, 0.2953, 0.7852], ["O", 0.5009, 0.6964, 0.871], ["O", 0.9815, 0.0922, 0.7296], ["O", 0.2926, 0.3572, 0.7523], ["O", 0.845, 0.6719, 0.7217], ["O", 0.8997, 0.648, 0.7739], ["O", 0.3357, 0.7466, 0.6397], ["Si", 0.522, 0.8491, 0.9542], ["Si", 0.8379, 0.0257, 0.7503], ["N", 0.1511, 0.8587, 0.6423], ["Si", 0.2681, 0.6733, 0.9252], ["Si", 0.7431, 0.5838, 0.8945], ["N", 0.6432, 0.6664, 0.6864], ["N", 0.3651, 0.443, 0.808], ["O", 0.9097, 0.6611, 0.9028], ["N", 0.1406, 0.1913, 0.8063]]}, "structure_after_r2scan": {"lattice_angstrom": [[9.228, 5.328, 0.0], [-9.228, 5.328, 0.0], [0.0, 0.0, 45.504]], "sites_fractional": [["Si", 0.0014, 0.4907, 0.6054], ["Si", 0.1641, 0.8369, 0.6039], ["Si", 0.0042, 0.004, 0.6001], ["Si", 0.1698, 0.3344, 0.6038], ["Si", 0.335, 0.6814, 0.6049], ["Si", 0.3352, 0.1725, 0.6025], ["Si", 0.5083, 0.5024, 0.6034], ["Si", 0.6675, 0.8352, 0.6008], ["Si", 0.5075, 0.0081, 0.6015], ["Si", 0.6682, 0.3352, 0.6008], ["Si", 0.8386, 0.6731, 0.6018], ["Si", 0.8334, 0.1683, 0.5995], ["C", 0.1633, 0.6664, 0.5907], ["C", 0.3352, 0.0027, 0.5903], ["C", 0.1704, 0.1713, 0.5878], ["C", 0.3377, 0.5078, 0.5921], ["C", 0.5021, 0.8383, 0.5886], ["C", 0.5016, 0.3351, 0.5881], ["C", 0.6694, 0.6689, 0.5875], ["C", 0.8348, 0.0016, 0.5881], ["C", 0.6691, 0.1707, 0.586], ["C", 0.8386, 0.5026, 0.5904], ["C", 0.0034, 0.8368, 0.5872], ["C", 0.0041, 0.3327, 0.5882], ["Si", 0.1653, 0.6659, 0.548], ["Si", 0.3333, 0.0004, 0.5476], ["Si", 0.1675, 0.1678, 0.5467], ["Si", 0.3342, 0.502, 0.5484], ["Si", 0.4999, 0.8337, 0.547], ["Si", 0.5, 0.3336, 0.5469], ["Si", 0.6669, 0.6666, 0.5467], ["Si", 0.8335, 0.0, 0.5465], ["Si", 0.6666, 0.1671, 0.5458], ["Si", 0.8351, 0.5006, 0.5476], ["Si", 0.0009, 0.8335, 0.5465], ["Si", 0.0012, 0.3336, 0.5469], ["C", 0.1667, 0.5, 0.5332], ["C", 0.3333, 0.8333, 0.5332], ["C", 0.1667, 1.0, 0.5332], ["C", 0.3333, 0.3333, 0.5332], ["C", 0.5, 0.6667, 0.5332], ["C", 0.5, 0.1667, 0.5332], ["C", 0.6667, 0.5, 0.5332], ["C", 0.8333, 0.8333, 0.5332], ["C", 0.6667, 1.0, 0.5332], ["C", 0.8333, 0.3333, 0.5332], ["C", 0.0, 0.6667, 0.5332], ["C", 0.0, 0.1667, 0.5332], ["Si", 0.1667, 0.5, 0.4916], ["Si", 0.3333, 0.8333, 0.4916], ["Si", 0.1667, 1.0, 0.4916], ["Si", 0.3333, 0.3333, 0.4916], ["Si", 0.5, 0.6667, 0.4916], ["Si", 0.5, 0.1667, 0.4916], ["Si", 0.6667, 0.5, 0.4916], ["Si", 0.8333, 0.8333, 0.4916], ["Si", 0.6667, 1.0, 0.4916], ["Si", 0.8333, 0.3333, 0.4916], ["Si", 0.0, 0.6667, 0.4916], ["Si", 0.0, 0.1667, 0.4916], ["C", 0.1667, 0.6667, 0.4777], ["C", 0.3333, 0.0, 0.4777], ["C", 0.1667, 0.1667, 0.4777], ["C", 0.3333, 0.5, 0.4777], ["C", 0.5, 0.8333, 0.4777], ["C", 0.5, 0.3333, 0.4777], ["C", 0.6667, 0.6667, 0.4777], ["C", 0.8333, 0.0, 0.4777], ["C", 0.6667, 0.1667, 0.4777], ["C", 0.8333, 0.5, 0.4777], ["C", 0.0, 0.8333, 0.4777], ["C", 0.0, 0.3333, 0.4777], ["Si", 0.1667, 0.6667, 0.4362], ["Si", 0.3333, 0.0, 0.4362], ["Si", 0.1667, 0.1667, 0.4362], ["Si", 0.3333, 0.5, 0.4362], ["Si", 0.5, 0.8333, 0.4362], ["Si", 0.5, 0.3333, 0.4362], ["Si", 0.6667, 0.6667, 0.4362], ["Si", 0.8333, 0.0, 0.4362], ["Si", 0.6667, 0.1667, 0.4362], ["Si", 0.8333, 0.5, 0.4362], ["Si", 0.0, 0.8333, 0.4362], ["Si", 0.0, 0.3333, 0.4362], ["C", 1.0, 0.5, 0.4225], ["C", 0.1667, 0.8333, 0.4225], ["C", 0.0, 0.0, 0.4225], ["C", 0.1667, 0.3333, 0.4225], ["C", 0.3333, 0.6667, 0.4225], ["C", 0.3333, 0.1667, 0.4225], ["C", 0.5, 0.5, 0.4225], ["C", 0.6667, 0.8333, 0.4225], ["C", 0.5, 1.0, 0.4225], ["C", 0.6667, 0.3333, 0.4225], ["C", 0.8333, 0.6667, 0.4225], ["C", 0.8333, 0.1667, 0.4225], ["Si", 1.0, 0.5, 0.3809], ["Si", 0.1667, 0.8333, 0.3809], ["Si", 0.0, 0.0, 0.3809], ["Si", 0.1667, 0.3333, 0.3809], ["Si", 0.3333, 0.6667, 0.3809], ["Si", 0.3333, 0.1667, 0.3809], ["Si", 0.5, 0.5, 0.3809], ["Si", 0.6667, 0.8333, 0.3809], ["Si", 0.5, 1.0, 0.3809], ["Si", 0.6667, 0.3333, 0.3809], ["Si", 0.8333, 0.6667, 0.3809], ["Si", 0.8333, 0.1667, 0.3809], ["C", 0.1667, 0.6667, 0.367], ["C", 0.3333, 0.0, 0.367], ["C", 0.1667, 0.1667, 0.367], ["C", 0.3333, 0.5, 0.367], ["C", 0.5, 0.8333, 0.367], ["C", 0.5, 0.3333, 0.367], ["C", 0.6667, 0.6667, 0.367], ["C", 0.8333, 0.0, 0.367], ["C", 0.6667, 0.1667, 0.367], ["C", 0.8333, 0.5, 0.367], ["C", 0.0, 0.8333, 0.367], ["C", 0.0, 0.3333, 0.367], ["H", 0.1667, 0.6667, 0.3435], ["H", 0.3333, 0.0, 0.3435], ["H", 0.1667, 0.1667, 0.3435], ["H", 0.3333, 0.5, 0.3435], ["H", 0.5, 0.8333, 0.3435], ["H", 0.5, 0.3333, 0.3435], ["H", 0.6667, 0.6667, 0.3435], ["H", 0.8333, 0.0, 0.3435], ["H", 0.6667, 0.1667, 0.3435], ["H", 0.8333, 0.5, 0.3435], ["H", 0.0, 0.8333, 0.3435], ["H", 0.0, 0.3333, 0.3435], ["Si", 0.9955, 0.4968, 0.0017], ["Si", 0.1647, 0.8278, 0.0024], ["Si", 0.9975, 0.9979, 0.0003], ["Si", 0.1572, 0.3346, 0.9971], ["Si", 0.329, 0.6668, 0.9995], ["Si", 0.3238, 0.1551, 0.9969], ["Si", 0.4813, 0.482, 0.9973], ["Si", 0.6658, 0.8301, 0.0025], ["Si", 0.5016, 0.9985, 0.0005], ["Si", 0.6574, 0.3216, 0.9951], ["Si", 0.8312, 0.664, 0.0072], ["Si", 0.8378, 0.1719, 0.9985], ["C", 0.1627, 0.6618, 0.0146], ["C", 0.3336, 0.9956, 0.0142], ["C", 0.1627, 0.1681, 0.0127], ["C", 0.3278, 0.498, 0.0126], ["C", 0.4981, 0.8303, 0.0148], ["C", 0.4952, 0.3253, 0.0112], ["C", 0.6586, 0.6566, 0.0122], ["C", 0.8318, 0.9996, 0.0131], ["C", 0.6672, 0.1665, 0.0126], ["C", 0.8244, 0.4931, 0.0126], ["C", 0.9969, 0.8308, 0.0158], ["C", 0.9979, 0.3334, 0.015], ["Si", 0.167, 0.6656, 0.0556], ["Si", 0.3343, 0.9998, 0.0551], ["Si", 0.1662, 0.1681, 0.0542], ["Si", 0.3316, 0.4988, 0.0544], ["Si", 0.4991, 0.8331, 0.0557], ["Si", 0.4987, 0.3309, 0.0537], ["Si", 0.6642, 0.6639, 0.0556], ["Si", 0.8338, 0.0016, 0.055], ["Si", 0.6666, 0.1672, 0.0545], ["Si", 0.8309, 0.4976, 0.0555], ["Si", 0.0, 0.8336, 0.0566], ["Si", 0.0007, 0.333, 0.0554], ["C", 0.1667, 0.5, 0.069], ["C", 0.3333, 0.8333, 0.069], ["C", 0.1667, 1.0, 0.069], ["C", 0.3333, 0.3333, 0.069], ["C", 0.5, 0.6667, 0.069], ["C", 0.5, 0.1667, 0.069], ["C", 0.6667, 0.5, 0.069], ["C", 0.8333, 0.8333, 0.069], ["C", 0.6667, 1.0, 0.069], ["C", 0.8333, 0.3333, 0.069], ["C", 0.0, 0.6667, 0.069], ["C", 0.0, 0.1667, 0.069], ["Si", 0.1667, 0.5, 0.1107], ["Si", 0.3333, 0.8333, 0.1107], ["Si", 0.1667, 1.0, 0.1107], ["Si", 0.3333, 0.3333, 0.1107], ["Si", 0.5, 0.6667, 0.1107], ["Si", 0.5, 0.1667, 0.1107], ["Si", 0.6667, 0.5, 0.1107], ["Si", 0.8333, 0.8333, 0.1107], ["Si", 0.6667, 1.0, 0.1107], ["Si", 0.8333, 0.3333, 0.1107], ["Si", 0.0, 0.6667, 0.1107], ["Si", 0.0, 0.1667, 0.1107], ["C", 0.1667, 0.6667, 0.1245], ["C", 0.3333, 0.0, 0.1245], ["C", 0.1667, 0.1667, 0.1245], ["C", 0.3333, 0.5, 0.1245], ["C", 0.5, 0.8333, 0.1245], ["C", 0.5, 0.3333, 0.1245], ["C", 0.6667, 0.6667, 0.1245], ["C", 0.8333, 0.0, 0.1245], ["C", 0.6667, 0.1667, 0.1245], ["C", 0.8333, 0.5, 0.1245], ["C", 0.0, 0.8333, 0.1245], ["C", 0.0, 0.3333, 0.1245], ["Si", 0.1667, 0.6667, 0.166], ["Si", 0.3333, 0.0, 0.166], ["Si", 0.1667, 0.1667, 0.166], ["Si", 0.3333, 0.5, 0.166], ["Si", 0.5, 0.8333, 0.166], ["Si", 0.5, 0.3333, 0.166], ["Si", 0.6667, 0.6667, 0.166], ["Si", 0.8333, 0.0, 0.166], ["Si", 0.6667, 0.1667, 0.166], ["Si", 0.8333, 0.5, 0.166], ["Si", 0.0, 0.8333, 0.166], ["Si", 0.0, 0.3333, 0.166], ["C", 1.0, 0.5, 0.1797], ["C", 0.1667, 0.8333, 0.1797], ["C", 0.0, 0.0, 0.1797], ["C", 0.1667, 0.3333, 0.1797], ["C", 0.3333, 0.6667, 0.1797], ["C", 0.3333, 0.1667, 0.1797], ["C", 0.5, 0.5, 0.1797], ["C", 0.6667, 0.8333, 0.1797], ["C", 0.5, 1.0, 0.1797], ["C", 0.6667, 0.3333, 0.1797], ["C", 0.8333, 0.6667, 0.1797], ["C", 0.8333, 0.1667, 0.1797], ["Si", 1.0, 0.5, 0.2213], ["Si", 0.1667, 0.8333, 0.2213], ["Si", 0.0, 0.0, 0.2213], ["Si", 0.1667, 0.3333, 0.2213], ["Si", 0.3333, 0.6667, 0.2213], ["Si", 0.3333, 0.1667, 0.2213], ["Si", 0.5, 0.5, 0.2213], ["Si", 0.6667, 0.8333, 0.2213], ["Si", 0.5, 1.0, 0.2213], ["Si", 0.6667, 0.3333, 0.2213], ["Si", 0.8333, 0.6667, 0.2213], ["Si", 0.8333, 0.1667, 0.2213], ["C", 0.1667, 0.6667, 0.2352], ["C", 0.3333, 0.0, 0.2352], ["C", 0.1667, 0.1667, 0.2352], ["C", 0.3333, 0.5, 0.2352], ["C", 0.5, 0.8333, 0.2352], ["C", 0.5, 0.3333, 0.2352], ["C", 0.6667, 0.6667, 0.2352], ["C", 0.8333, 0.0, 0.2352], ["C", 0.6667, 0.1667, 0.2352], ["C", 0.8333, 0.5, 0.2352], ["C", 0.0, 0.8333, 0.2352], ["C", 0.0, 0.3333, 0.2352], ["H", 0.1667, 0.6667, 0.2587], ["H", 0.3333, 0.0, 0.2587], ["H", 0.1667, 0.1667, 0.2587], ["H", 0.3333, 0.5, 0.2587], ["H", 0.5, 0.8333, 0.2587], ["H", 0.5, 0.3333, 0.2587], ["H", 0.6667, 0.6667, 0.2587], ["H", 0.8333, 0.0, 0.2587], ["H", 0.6667, 0.1667, 0.2587], ["H", 0.8333, 0.5, 0.2587], ["H", 0.0, 0.8333, 0.2587], ["H", 0.0, 0.3333, 0.2587], ["O", 0.7407, 0.6058, 0.8617], ["O", 0.7141, 0.2109, 0.6844], ["O", 0.792, 0.1289, 0.7574], ["Si", 0.2821, 0.9789, 0.7719], ["Si", 0.7688, 0.7183, 0.8351], ["Si", 0.2007, 0.3231, 0.8291], ["N", 0.7859, 0.3737, 0.7391], ["N", 0.4806, 0.6217, 0.7645], ["Si", 0.3111, 0.4968, 0.752], ["O", 0.0038, 0.4489, 0.641], ["N", 0.1062, 0.411, 0.8301], ["O", 0.6324, 0.2091, 0.785], ["Si", 0.5149, 0.7442, 0.7363], ["Si", 0.4955, 0.1272, 0.8048], ["N", 0.1125, 0.9085, 0.7818], ["N", 0.0964, 0.5381, 0.9156], ["O", 0.5269, 0.146, 0.7238], ["Si", 0.8971, 0.5609, 0.7416], ["O", 0.652, 0.6156, 0.81], ["N", 0.2987, 0.1214, 0.9614], ["O", 0.6532, 0.6329, 0.9134], ["O", 0.2585, 0.2645, 0.9149], ["O", 0.6688, 0.3156, 0.6366], ["N", 0.3475, 0.7057, 0.962], ["Si", 0.6789, 0.1798, 0.6501], ["O", 0.1661, 0.1278, 0.6855], ["O", 0.1071, 0.7663, 0.8748], ["Si", 0.4266, 0.9746, 0.7182], ["Si", 0.0158, 0.9755, 0.8006], ["Si", 0.7855, 0.7564, 0.7095], ["O", 0.8168, 0.1743, 0.6354], ["O", 0.0148, 0.9992, 0.6357], ["O", 0.3725, 0.1651, 0.7828], ["Si", 0.1493, 0.9702, 0.9528], ["N", 0.1481, 0.3644, 0.9584], ["O", 0.8707, 0.2048, 0.9639], ["Si", 0.0344, 0.3345, 0.6625], ["Si", 0.9932, 0.8561, 0.654], ["Si", 0.6264, 0.1226, 0.8619], ["N", 0.5831, 0.1133, 0.9012], ["O", 0.6504, 0.3017, 0.9586], ["N", 0.8448, 0.7082, 0.6393], ["Si", 0.2204, 0.1728, 0.8846], ["Si", 0.1368, 0.9222, 0.8868], ["Si", 0.5613, 0.8019, 0.8472], ["N", 0.3607, 0.5537, 0.9189], ["N", 0.7916, 0.1999, 0.85], ["N", 0.3322, 0.6053, 0.722], ["O", 0.4719, 0.716, 0.8179], ["O", 0.2863, 0.9402, 0.7382], ["N", 0.9408, 0.8085, 0.8211], ["N", 0.9247, 0.8842, 0.687], ["O", 0.0597, 0.5899, 0.7344], ["Si", 0.258, 0.2525, 0.6616], ["Si", 0.2996, 0.3946, 0.9388], ["O", 0.8794, 0.9635, 0.7821], ["O", 0.1028, 0.9044, 0.9208], ["Si", 0.015, 0.7353, 0.7969], ["N", 0.5535, 0.5186, 0.64], ["N", 0.5336, 0.931, 0.8619], ["O", 0.1793, 0.4853, 0.7717], ["O", 0.0614, 0.0232, 0.8771], ["Si", 0.166, 0.5788, 0.7096], ["Si", 0.0171, 0.5971, 0.8897], ["O", 0.9486, 0.1703, 0.6786], ["Si", 0.2661, 0.8069, 0.6622], ["Si", 0.7908, 0.2741, 0.7704], ["Si", 0.6672, 0.2866, 0.7106], ["Si", 0.6826, 0.6917, 0.6505], ["O", 0.3351, 0.1958, 0.6383], ["O", 0.3322, 0.8076, 0.9098], ["O", 0.9494, 0.4933, 0.8605], ["O", 0.1671, 0.6896, 0.6859], ["O", 0.0022, 0.9723, 0.9653], ["O", 0.5316, 0.9903, 0.9643], ["Si", 0.4915, 0.9294, 0.8981], ["Si", 0.9205, 0.3553, 0.8388], ["O", 0.2479, 0.293, 0.8604], ["O", 0.1459, 0.8253, 0.9674], ["O", 0.385, 0.9349, 0.6841], ["O", 0.4985, 0.8878, 0.7332], ["O", 0.3933, 0.9601, 0.7937], ["O", 0.5186, 0.1576, 0.8389], ["Si", 0.999, 0.0679, 0.695], ["N", 0.1639, 0.3194, 0.6421], ["N", 0.7117, 0.8382, 0.7321], ["O", 0.9788, 0.4888, 0.9667], ["O", 0.6509, 0.8183, 0.9667], ["O", 0.8453, 0.3193, 0.9202], ["O", 0.1156, 0.6621, 0.8042], ["O", 0.5685, 0.84, 0.9181], ["O", 0.4378, 0.4443, 0.9622], ["Si", 0.088, 0.4956, 0.7988], ["O", 0.5372, 0.0343, 0.6373], ["O", 0.6408, 0.3823, 0.903], ["O", 0.622, 0.3906, 0.6933], ["N", 0.9059, 0.3788, 0.7975], ["O", 0.0874, 0.4228, 0.6935], ["O", 0.6624, 0.8218, 0.637], ["Si", 0.4958, 0.5937, 0.801], ["O", 0.299, 0.0711, 0.8821], ["Si", 0.5239, 0.6615, 0.9054], ["Si", 0.5447, 0.4694, 0.6771], ["Si", 0.6755, 0.2728, 0.9231], ["O", 0.3749, 0.375, 0.6838], ["O", 0.7302, 0.8452, 0.8428], ["Si", 0.9822, 0.3702, 0.944], ["Si", 0.2899, 0.2672, 0.7849], ["O", 0.5028, 0.6721, 0.8712], ["O", 0.9773, 0.0741, 0.7301], ["O", 0.2886, 0.3302, 0.7521], ["O", 0.8453, 0.6518, 0.7214], ["O", 0.8949, 0.6217, 0.7742], ["O", 0.3341, 0.7344, 0.6396], ["Si", 0.5213, 0.8396, 0.9545], ["Si", 0.8333, 0.0029, 0.7509], ["N", 0.1487, 0.8445, 0.6428], ["Si", 0.2661, 0.6448, 0.927], ["Si", 0.73, 0.5547, 0.8958], ["N", 0.6421, 0.6501, 0.6869], ["N", 0.3602, 0.4145, 0.8076], ["O", 0.8903, 0.6101, 0.9074], ["N", 0.1379, 0.1626, 0.8062]]}, "definitions": "The barrier for holes is the channel's valence edge less the insulator's, and that for electrons is the insulator's conduction edge less the channel's. By our own rule, the glass's valence edge passes over one filled level for every 20 anions, which in oxides usually puts it 0.2 to 0.7 eV under the highest, and with nitrogen can put it further. Its conduction edge passes over up to as many empty levels that are spread over fewer than ten atoms.", "run_times": ["r²SCAN and HSE06 on the channel's crystal (8 atoms): 8 s on 16 vCPUs (Intel Xeon).", "melt, quench and vibrations of the glass with PET-MAD, 6 runs (118 atoms): 2,823 to 2,901 s each on 4 vCPUs (AMD EPYC).", "r²SCAN relaxation of the glass in the DFT code, 6 runs (118 atoms): 81 to 374 s each on 16 vCPUs (AMD EPYC, Intel Xeon).", "levels of the glass in the DFT code, once with HSE06 and twice with dielectric-dependent PBE0, 6 runs (118 atoms): 159 to 203 s each on 16 vCPUs (AMD EPYC).", "melt and quench of the insulator on the channel with PET-MAD, 10 runs (291 atoms): 828 to 2,012 s each on 16 vCPUs (AMD EPYC, Intel Xeon).", "r²SCAN relaxation of the stack in the DFT code, 10 runs (387 atoms): 128 to 334 s each on 16 vCPUs (AMD EPYC, Intel Xeon)."]}